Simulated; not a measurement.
{"formula": "CoPt9Al2", "space_group": "P4/mmm", "property": "magnetocrystalline anisotropy and orbital moments", "method": {"name": "r²SCAN with spin–orbit coupling, in the projected form, by second variation, summed by tetrahedra", "program": "dft", "known_error": "On 20 ferromagnetic metals in our tests, given their measured structures and orders, it had the measured easy direction for 16 and the anisotropy constant within a factor of two for 10, but another order can reverse its sign. r²SCAN has no unique form for spins that can tilt. On 60 random magnets with small cells, in the DFT code but with smearing, older PAW data and coarser k-meshes, the spin–orbit part in its multicollinear form, which we trust less, differed from the projected form's by a median of 21%, and had the other sign for 6. In the projected form, second variation came within 10% of self-consistent runs for 56 of the 58 of those that had both."}, "notes": ["The anisotropy field is 2K/M, the magnetic hardness is √(K/μ₀M²), and the bound on the energy product is for a coercivity as large as that field.", "With so heavy an element, second variation can be a third off a self-consistent result.", "The anisotropy is for 0 K, and includes the dipolar energy. We haven't tested the orbital moments against measurements.", "An element's sites are numbered as they come in the structure.", "The remaining notes are on the crystal's structure and ground state.", "r²SCAN puts the magnetic metals Cr, Fe and Co too low in energy beside many of their compounds, so one that has been made can seem unstable, most of all where that element is among its competing phases.", "r²SCAN can give a metal moments that are too large, or that the real one lacks, and can choose the wrong order."], "structure": {"cell": {"a": 3.881, "c": 11.672}, "sites": [["Co", "1a", 0, 0, 0], ["Pt", "1c", 0.5, 0.5, 0], ["Pt", "2e", 0, 0.5, 0.5], ["Pt", "2h", 0.5, 0.5, 0.3334], ["Pt", "4i", 0, 0.5, 0.166], ["Al", "2g", 0, 0, 0.3324]], "relaxed_in": "r²SCAN", "starting_structure": "a calculated one from the Alexandria database"}, "values": {"anisotropy_constant_MJ_per_m3": 0.62, "anisotropy_energy_meV_per_magnetic_atom": 0.68, "easy_axis": "c", "direction_is_clear_of_the_k_point_error": true, "anisotropy_field_T": 6.8, "magnetic_hardness_parameter": 3.85, "bound_on_the_energy_product_kJ_per_m3": 10, "spin_magnetisation_T": 0.23, "orbital_moments_μB": {"spins along c": {"Co": 0.056, "Pt1": 0.075, "Pt2": 0.001, "Pt3": 0.015, "Pt4": 0.027}, "spins along [110]": {"Co": 0.055, "Pt1": 0.04, "Pt2": 0.008, "Pt3": 0.017, "Pt4": 0.03}}}, "ground_state": {"method": "r²SCAN", "program": "dft", "energy_above_hull_meV_per_atom": 18, "magnetic_order": "ferromagnetic"}, "notes_on_the_results": {"notes": ["Spin–orbit coupling is added to the collinear state by second variation. In r²SCAN the spin moments within atomic spheres are Co 2.39, Pt1 0.21, Pt2 0.06, Pt3 0.09, Pt4 0.17 μB.", "The easy axis is c. Spins at right angles to it, along [110], cost 0.68 meV per magnetic atom more, so K = 0.62 MJ/m³, to within about 0.10 from the k-points and how they are summed.", "In meV per magnetic atom, the energy along [110] less that along c is made of +0.79 from spin–orbit coupling in second variation with smearing, −0.08 from removing the smearing and −0.03 from the dipolar fields between the atoms (without a sample's shape). Half the change in each element's spin–orbit energy is Co −0.03, Pt +0.87, Al +0.00. That splits what two elements cause together equally between them, and would add up to the first part if second order were exact.", "Orbital moments are means over a site's atoms, projected on orthogonalised (Löwdin) atomic orbitals, in second variation, and positive where parallel to the atom's spin.", "The dipolar part is summed over the spin density of the run without spin–orbit coupling. It leaves out each atom's field on itself, taking an atom to be all the points that lie nearest to it.", "In its projected form, r²SCAN sees the spin density only along the direction that is being tested, so a tilt of the spins away from that direction has no exchange field.", "The finest k-mesh has 5,400 points. The directions' energies are summed on it by tetrahedra, which have no smearing but converge more slowly with the k-mesh. The density, the spin and orbital moments and the elements' shares have a Gaussian smearing of 0.1 eV. The PAW data and the cutoff, of 627 eV, are the defaults of the DFT code."]}, "run_times": {"this_property": ["r²SCAN single point (12 atoms, 200 k-points, spin-polarised): 39 s on 4 vCPUs (Intel Xeon).", "NumPy and SciPy, dipolar sum over the spin density: 7 s on 4 vCPUs (Intel Xeon).", "r²SCAN single point with force-theorem magnetic anisotropy, continued from the converged state, 2 runs (12 atoms, 200 k-points, spin-polarised): 4.3 min (1,600-point k-mesh for the non-self-consistent bands) and 12 min (5,400-point k-mesh for the non-self-consistent bands) on 4 vCPUs (Intel Xeon).", "Together these used 69 vCPU-minutes."]}}